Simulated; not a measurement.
{"formula": "TiPd6Bi", "space_group": "P4/mmm", "property": "relaxed structure and formation energy", "method": {"name": "r²SCAN", "program": "dft", "known_error": "On alloys and other crystals with few anions or none in our tests, it missed measured formation enthalpies by 0.05 eV per atom and volumes by 1.5% on average. Its competing phases and elements may have used any of our builds. Put on one zero, their energies agreed within 0.13 meV per atom in nine of ten, but about one magnetic run in fifty ended in another state."}, "notes": ["A learned potential took the relaxation's first steps, and DFT finished it. No distortion of lower symmetry was looked for, except any that an order of spins or orbitals brings, so the crystal may be unstable against one.", "The values with spin–orbit coupling rest on a further run, with no atom moved. All the others leave it out. In our tests on four compounds of Pb, formation energies lay 0.12 eV per atom below measured enthalpies on average without the coupling, and 0.03 below with it.", "The hull is built from a list of measured and predicted phases of these elements, in the same method. Most of those were relaxed by a learned potential and then loosely by DFT, which in a few left the potential's cell as it was.", "In our tests the cohesive energies of 22 transition metals missed by 0.4 eV per atom on average, and a compound carries its elements' errors in proportion.", "Without spin–orbit coupling, which lowers free atoms of Tl, Pb, Bi and Po, the cohesive energy is too high.", "The states at the Fermi level are averaged over about 0.1 eV.", "A label such as Pd1 counts that element's sites, in the structure's order.", "The formation energy is relative to ω-Ti (lower in r²SCAN than its usual form), fcc Pd (ferromagnetic in r²SCAN, unlike the real metal; the moments lower that metal by about 10 meV per Pd atom) and rhombohedral Bi.", "Our list of phases has no other structure of this formula, so none was compared."], "structure": {"cell": {"a": 3.995, "c": 8.023}, "sites": [["Ti", "1a", 0, 0, 0], ["Pd", "1c", 0.5, 0.5, 0], ["Pd", "1d", 0.5, 0.5, 0.5], ["Pd", "4i", 0, 0.5, 0.2307], ["Bi", "1b", 0, 0, 0.5]], "relaxed_in": "r²SCAN", "before_relaxation": {"source": "a calculated one from the Alexandria database", "space_group": "P4/mmm", "cell": {"a": 4.033, "c": 8.092}, "sites": [["Ti", "1a", 0, 0, 0], ["Pd", "1c", 0.5, 0.5, 0], ["Pd", "1d", 0.5, 0.5, 0.5], ["Pd", "4i", 0, 0.5, 0.2302], ["Bi", "1b", 0, 0, 0.5]]}}, "values": {"formation_energy_eV_per_atom": -0.433, "energy_above_hull_meV_per_atom": 18, "cohesive_energy_eV_per_atom": 4.38, "band_gap_eV": 0.0, "states_at_fermi_level_per_eV_per_atom": 0.48, "unenhanced_sommerfeld_coefficient_mJ_per_K2_per_mol_of_atoms": 1.12, "density_g_per_cm3": 11.61, "volume_Å3_per_atom": 16.0, "magnetic_order": "none", "formation_energy_with_spin_orbit_eV_per_atom": -0.413, "band_gap_with_spin_orbit_eV": 0.0, "states_at_fermi_level_with_spin_orbit_per_eV_per_atom": 0.48, "dimensions_of_bonding": 3, "is_polar": false, "nearest_neighbours_Å": {"Pd–Pd": 2.72, "Ti–Pd": 2.72, "Pd–Bi": 2.82}, "neighbours": {"Ti": "12 Pd (8 at 2.72 and 4 at 2.82 Å) [cuboctahedron]", "Pd1": "8 Pd at 2.72 Å and 4 Ti at 2.82 Å [cuboctahedron]", "Pd2": "4 Bi at 2.82 Å and 8 Pd at 2.94 Å [cuboctahedron]", "Pd3": "2 Ti at 2.72 Å, 8 Pd (2 at 2.72, 4 at 2.82 and 2 at 2.94 Å) and 2 Bi at 2.94 Å [cuboctahedron]", "Bi": "12 Pd (4 at 2.82 and 8 at 2.94 Å) [cuboctahedron]"}, "shortest_distances_of_other_pairs_Å": {"Ti–Ti": 3.99, "Bi–Bi": 3.99}, "lowest_mixture_of_other_formulas": [{"formula": "Pd5Bi2", "space_group": "C2/m", "share_of_atoms": 0.438, "formation_energy_eV_per_atom": -0.256, "structure_is_from": "the Materials Project"}, {"formula": "TiPd3", "space_group": "P6_3/mmc", "share_of_atoms": 0.375, "formation_energy_eV_per_atom": -0.658, "structure_is_from": "the Materials Project"}, {"formula": "TiPd5", "space_group": "Cmmm", "share_of_atoms": 0.188, "formation_energy_eV_per_atom": -0.491, "structure_is_by_analogy": true}], "energy_above_that_mixture_meV_per_atom": 18}, "notes_on_the_results": {"notes": ["The relaxed crystal is itself among the listed phases, one from Alexandria.", "No lower state came from starting with parallel or opposed spins."]}, "run_times": {"relaxation_and_ground_state": ["The learned potential PET-MAD, first guess at the structure, which DFT may not use (8 atoms): 11 s on 4 vCPUs (AMD EPYC).", "r²SCAN single point, 10 runs: from 8 s (8 atoms, 294 k-points, light settings) to 27 s (16 atoms, 150 k-points, spin-polarised, light settings) on 4 vCPUs (AMD EPYC), summing to 2.4 min.", "r²SCAN single point, 2 runs (16 atoms, spin-polarised, light settings): 12 s (196 k-points) and 15 s (150 k-points) on 16 vCPUs (AMD EPYC).", "r²SCAN relaxation (8 atoms, 294 k-points, 5 steps): 18 s on 4 vCPUs (AMD EPYC).", "r²SCAN single point with band energies (8 atoms, 384 k-points, bands at 164 k-points): 15 s on 4 vCPUs (AMD EPYC).", "r²SCAN single point with density of states (8 atoms, 144 k-points, 1,152-point k-mesh for the density of states): 20 s on 4 vCPUs (AMD EPYC).", "r²SCAN+SOC single point with density of states (8 atoms, 144 k-points, 1,152-point k-mesh for the density of states): 17 s on 16 vCPUs (AMD EPYC).", "Together these used 25 vCPU-minutes."]}}